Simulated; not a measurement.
{"material": "Pm-3m LaSn₃(100) on Pnma IrSi(101)", "family": "joints between two conductors", "design": {"substrate": "IrSi", "film": "LaSn3", "fit": 1}, "method": "One abrupt interface between two stoichiometric slabs in vacuum, at 0 K, with the film strained to the substrate. Indices are on the axes of each space group's standard setting. Each crystal was relaxed beforehand in r²SCAN+rVV10 in VASP. The learned potential PET-MAD ranked its faces and endings, and with D3 chose the arrangement, and but for magnetic metals and some other magnets set the film's thinning and inner displacements and each slab's far face, which DFT holds as they are. r²SCAN+rVV10 in our DFT code (PAW, 480 eV, dipole correction) relaxed up to 6 Å on each side of the interface, and the same atoms of each slab alone, for up to three pairs of endings. The values are those of the pair with the highest work of separation less the cost of its two cuts, which is the potential's less what the bare slabs gain in DFT.", "check_against_measurements": {"summary": "The works were compared with published values for 30 pairs. The 6 pairs of solid elements, whose values rest on estimated surface energies, were 0.27 J/m² off (root mean square), but the 24 of a metal on a carbide, nitride or boride, mostly measured as liquid drops and then raised by 28% (the median by which the solid metals' calculated surface energies exceed their liquids' measured surface tensions), were 1.3 J/m² too high on average, and their differences hardly beat predicting none (1.15 against 1.26 J/m²). The work functions of 41 faces, nearly all of elements, were 0.31 eV off, and 0.11 eV too low on average. Works between other compounds, and the distance, are unchecked. About a fifth of the library was added after this comparison: most of its magnets, ordered alloys and semimetals, every crystal of over 24 atoms, and those with Pr, Nd or a noble gas.", "properties": {"work of separation": {"bar": "missed, with an error in a change of 1.18 J/m², against a bar of 0.45 and 1.44 for predicting no change", "least_change_taken_as_resolved": "1.45 J/m²"}, "contact potential": {"bar": "missed, with an error in a change of 0.41 eV, against a bar of 0.30 and 0.82 for predicting no change", "least_change_taken_as_resolved": "0.45 eV"}}}, "warnings": ["Nothing tests how far the two crystals would react in time, or whether this interface could be grown. Other faces, endings or oxygen contents can give very different values."], "substrate": {"formula": "IrSi", "space_group": "Pnma", "lattice_lengths_A": [5.529, 3.248, 6.244], "face": "(101)", "cells_in_the_ending": 1, "outer_planes_before_relaxing": "Si, Ir₂Si at 0.7 Å, Ir₂Si at 2.5 Å", "on_the_relaxed_bare_face": "each element's outermost atom lies at a depth of 0.0 Å for Si and 0.6 Å for Ir", "bare_work_function_eV": 5.21}, "film": {"formula": "LaSn3", "space_group": "Pm-3m", "lattice_lengths_A": [4.781, 4.781, 4.781], "face": "(100)", "cells_in_the_ending": 1, "outer_planes_before_relaxing": "LaSn, Sn₂ at 2.4 Å", "on_the_relaxed_bare_face": "each element's outermost atom lies at a depth of 0.0 Å for Sn and 0.2 Å for La", "note": "The lattice lengths are the unstrained crystal's, and the bare levels the strained film's.", "bare_work_function_eV": 3.45}, "fit": "5 cells of LaSn₃(100) on 4 of IrSi(101), with [011] along [010], in 108.3 Å² and 156 atoms; the film is strained by −1.3% and −3.9% in the plane and +3.1% along its normal", "values": {"work_of_separation_J_per_m2": 2.33, "shortest_distance_across_A": 2.78, "contact_potential_eV": -1.76}, "standard_errors": {}, "definitions": {"work_of_separation_J_per_m2": "The energy to part the interface into two relaxed slabs, with the film still strained.", "shortest_distance_across_A": "The shortest distance between an atom of the substrate and one of the film.", "contact_potential_eV": "The film's work function less the substrate's, on the bare faces that join."}, "search": ["the learned potential PET-MAD, with D3's dispersion, relaxed 32 placings of 2 pairs of endings, and has a work of separation of 2.33 J/m² for this one", "IrSi ends, before relaxing and in one cell of its face, in Si, Ir₂Si at 0.7 Å, Ir₂Si at 2.5 Å", "LaSn₃ ends, before relaxing and in one cell of its face, in LaSn, Sn₂ at 2.4 Å"], "other_endings": ["in the same DFT with LaSn₃ ending in Sn₂, LaSn at 2.4 Å, which ranks 0.27 J/m² behind: contact potential −0.70 eV and work of separation 2.10 J/m², with a bare work function of 4.51 eV for LaSn₃ and Sn–Si nearest across (its joined cell's furthest atom, of Sn, moved 1.45 Å; less sure, for a rearranged joined cell)"], "bonding": "shortest distance across 2.78 Å (Sn–Ir, the film's atom first); contacts within 1.17 times their covalent radii and 0.7 Å of both atoms' shortest: Sn–Ir 5.5 per nm² at 2.78–2.84 Å, Sn–Si 6.5 per nm² at 2.83–2.91 Å, La–Si 9.2 per nm² at 2.96–3.36 Å, La–Ir 5.5 per nm² at 3.10–3.39 Å", "structure": {"cell_A": [[-6.495, 0.0, 0.0], [-3.248, -16.68, 0.0], [0.0, 0.0, 40.32]], "symbols": "Si Si Ir Ir Ir Ir Si Si Si Si Ir Ir Ir Ir Si Si Si Si Ir Ir Ir Ir Si Si Si Si Ir Ir Ir Ir Si Si Si Si Ir Ir Ir Ir Si Si Si Si Ir Ir Ir Ir Si Si Si Si Ir Ir Ir Ir Si Si Si Si Ir Ir Ir Ir Si Si Si Si Ir Ir Ir Ir Si Si Si Si Ir Ir Ir Ir Si Si Si Si Ir Ir Ir Ir Si Si Si Si Ir Ir Ir Ir Si Si Sn Sn La Sn Sn Sn La Sn Sn Sn La Sn Sn Sn La Sn Sn Sn La Sn Sn Sn La Sn Sn Sn La Sn Sn Sn La Sn Sn Sn La Sn Sn Sn La Sn Sn Sn La Sn Sn Sn La Sn Sn Sn La Sn Sn Sn La Sn Sn Sn La Sn", "substrate_atoms": 96, "positions_from_the_learned_potential_A": [[-5.69, -4.27, 7.25], [-5.69, -7.95, 7.69], [-4.06, -6.08, 7.85], [-5.69, -1.98, 7.99], [-4.06, -0.05, 9.55], [-5.69, -4.31, 9.63], [-4.06, -2.49, 9.69], [-4.06, -6.09, 10.27], [-5.69, -7.99, 11.27], [-5.68, -3.23, 11.79], [-4.06, -1.48, 11.97], [-5.68, -5.68, 12.02], [-4.07, -3.71, 13.69], [-5.69, -7.89, 13.71], [-4.06, -6.15, 13.89], [-4.04, -1.37, 14.4], [-5.68, -3.29, 15.42], [-5.69, -6.86, 15.99], [-4.05, -5.11, 16.09], [-5.66, -0.98, 16.16], [-4.13, -7.34, 17.86], [-5.65, -3.33, 17.92], [-4.09, -1.4, 17.99], [-3.9, -4.98, 18.45], [-2.44, -4.27, 7.25], [-2.44, -7.95, 7.69], [-7.31, -6.08, 7.85], [-2.44, -1.98, 7.99], [-0.82, -0.05, 9.55], [-2.44, -4.31, 9.63], [-0.81, -2.49, 9.69], [-7.31, -6.09, 10.27], [-2.44, -7.99, 11.27], [-2.43, -3.23, 11.79], [-0.81, -1.48, 11.97], [-2.44, -5.68, 12.02], [-0.8, -3.7, 13.69], [-2.43, -7.89, 13.71], [-7.31, -6.15, 13.89], [-0.81, -1.36, 14.41], [-2.44, -3.26, 15.37], [-2.43, -6.86, 16.01], [-7.31, -5.1, 16.09], [-2.44, -0.92, 16.11], [-7.25, -7.36, 17.86], [-2.45, -3.16, 17.77], [-0.77, -1.44, 17.94], [-7.44, -4.97, 18.44], [-5.69, -12.61, 7.25], [-5.69, -16.29, 7.69], [-4.06, -14.42, 7.85], [-5.69, -10.32, 7.99], [-4.06, -8.39, 9.55], [-5.69, -12.65, 9.63], [-4.06, -10.83, 9.69], [-4.06, -14.43, 10.27], [-5.69, -16.33, 11.27], [-5.68, -11.57, 11.79], [-4.06, -9.82, 11.97], [-5.68, -14.02, 12.02], [-4.03, -12.04, 13.68], [-5.69, -16.21, 13.71], [-4.05, -14.5, 13.88], [-4.04, -9.7, 14.4], [-5.69, -11.65, 15.33], [-5.68, -15.17, 15.99], [-4.0, -13.46, 16.07], [-5.7, -9.3, 16.09], [-3.97, -15.74, 17.79], [-5.6, -11.66, 17.72], [-4.15, -9.75, 17.9], [-4.04, -13.4, 18.45], [-8.94, -12.61, 7.25], [-8.94, -16.29, 7.69], [-7.31, -14.42, 7.85], [-2.44, -10.32, 7.99], [-7.31, -8.39, 9.55], [-8.94, -12.65, 9.63], [-7.31, -10.83, 9.69], [-7.31, -14.43, 10.27], [-8.93, -16.33, 11.27], [-2.43, -11.57, 11.79], [-7.31, -9.82, 11.97], [-8.93, -14.02, 12.02], [-7.34, -12.04, 13.68], [-8.92, -16.26, 13.71], [-7.31, -14.48, 13.89], [-7.33, -9.71, 14.39], [-2.44, -11.6, 15.42], [-8.91, -15.22, 15.94], [-7.35, -13.42, 16.1], [-2.43, -9.26, 16.16], [-7.37, -15.7, 17.8], [-2.54, -11.46, 17.89], [-7.24, -9.86, 17.89], [-7.27, -13.32, 18.47], [-4.01, -13.69, 33.07], [-0.76, -0.34, 33.07], [-8.89, -15.36, 30.24], [-5.64, -15.36, 30.93], [-4.01, -13.7, 27.92], [-0.76, -0.35, 27.92], [-8.88, -15.37, 25.45], [-5.64, -15.37, 25.45], [-4.0, -13.76, 23.01], [-0.77, -0.3, 23.06], [-8.89, -15.53, 20.53], [-5.65, -15.28, 19.92], [-4.01, -0.34, 33.07], [-4.01, -3.67, 33.07], [-2.39, -2.02, 30.24], [-5.64, -2.01, 30.93], [-4.01, -0.35, 27.92], [-4.01, -3.69, 27.92], [-2.39, -2.02, 25.45], [-5.64, -2.02, 25.45], [-4.0, -0.3, 23.06], [-4.04, -3.63, 23.03], [-2.39, -1.93, 20.71], [-5.65, -2.16, 20.46], [-4.01, -7.02, 33.07], [-4.01, -10.35, 33.07], [-2.39, -8.69, 30.24], [-5.64, -8.68, 30.93], [-4.01, -7.03, 27.92], [-4.01, -10.36, 27.92], [-2.39, -8.69, 25.45], [-5.64, -8.69, 25.45], [-4.01, -7.15, 23.05], [-3.98, -10.3, 23.07], [-2.44, -8.77, 20.46], [-5.7, -8.5, 19.87], [-0.76, -3.68, 33.07], [-7.25, -7.01, 33.07], [-5.64, -5.35, 30.24], [-2.39, -5.35, 30.93], [-0.76, -3.69, 27.92], [-7.26, -7.03, 27.92], [-5.64, -5.36, 25.45], [-2.39, -5.36, 25.45], [-0.76, -3.64, 23.04], [-7.28, -7.16, 23.04], [-5.67, -5.46, 20.79], [-2.41, -5.36, 20.85], [-7.26, -10.35, 33.07], [-7.25, -13.68, 33.07], [-5.64, -12.02, 30.24], [-2.39, -12.02, 30.93], [-7.26, -10.36, 27.92], [-7.26, -13.7, 27.92], [-5.64, -12.03, 25.45], [-2.39, -12.03, 25.45], [-7.3, -10.31, 23.05], [-7.23, -13.77, 23.0], [-5.6, -11.89, 20.78], [-8.84, -12.19, 20.57]], "relaxed_positions_A": [[-5.69, -4.27, 7.25], [-5.69, -7.95, 7.69], [-4.06, -6.08, 7.85], [-5.69, -1.98, 7.99], [-4.06, -0.05, 9.55], [-5.69, -4.31, 9.63], [-4.06, -2.49, 9.69], [-4.06, -6.09, 10.27], [-5.69, -7.99, 11.27], [-5.68, -3.23, 11.79], [-4.06, -1.48, 11.97], [-5.68, -5.68, 12.02], [-4.07, -3.74, 13.68], [-5.69, -7.92, 13.71], [-4.06, -6.18, 13.89], [-4.05, -1.42, 14.39], [-5.68, -3.35, 15.43], [-5.69, -6.89, 15.98], [-4.04, -5.15, 16.09], [-5.64, -1.05, 16.19], [-4.11, -7.39, 17.85], [-5.65, -3.38, 17.94], [-4.07, -1.47, 18.02], [-3.92, -5.06, 18.47], [-2.44, -4.27, 7.25], [-2.44, -7.95, 7.69], [-7.31, -6.08, 7.85], [-2.44, -1.98, 7.99], [-0.82, -0.05, 9.55], [-2.44, -4.31, 9.63], [-0.81, -2.49, 9.69], [-7.31, -6.09, 10.27], [-2.44, -7.99, 11.27], [-2.43, -3.23, 11.79], [-0.81, -1.48, 11.97], [-2.44, -5.68, 12.02], [-0.79, -3.72, 13.69], [-2.43, -7.93, 13.71], [-7.31, -6.17, 13.89], [-0.81, -1.4, 14.43], [-2.44, -3.3, 15.37], [-2.43, -6.92, 15.99], [-7.33, -5.15, 16.1], [-2.48, -0.98, 16.13], [-7.28, -7.42, 17.85], [-2.46, -3.24, 17.81], [-0.78, -1.52, 17.93], [-7.42, -5.04, 18.46], [-5.69, -12.61, 7.25], [-5.69, -16.29, 7.69], [-4.06, -14.42, 7.85], [-5.69, -10.32, 7.99], [-4.06, -8.39, 9.55], [-5.69, -12.65, 9.63], [-4.06, -10.83, 9.69], [-4.06, -14.43, 10.27], [-5.69, -16.33, 11.27], [-5.68, -11.57, 11.79], [-4.06, -9.82, 11.97], [-5.68, -14.02, 12.02], [-4.01, -12.08, 13.68], [-5.7, -16.24, 13.72], [-4.05, -14.53, 13.9], [-4.05, -9.75, 14.4], [-5.68, -11.71, 15.33], [-5.68, -15.2, 16.01], [-3.96, -13.51, 16.09], [-5.7, -9.34, 16.09], [-3.97, -15.81, 17.81], [-5.59, -11.7, 17.72], [-4.13, -9.8, 17.89], [-4.05, -13.45, 18.49], [-8.94, -12.61, 7.25], [-8.94, -16.29, 7.69], [-7.31, -14.42, 7.85], [-2.44, -10.32, 7.99], [-7.31, -8.39, 9.55], [-8.94, -12.65, 9.63], [-7.31, -10.83, 9.69], [-7.31, -14.43, 10.27], [-8.93, -16.33, 11.27], [-2.43, -11.57, 11.79], [-7.31, -9.82, 11.97], [-8.93, -14.02, 12.02], [-7.36, -12.08, 13.68], [-8.92, -16.3, 13.72], [-7.32, -14.51, 13.9], [-7.32, -9.75, 14.39], [-2.45, -11.62, 15.43], [-8.91, -15.31, 15.96], [-7.4, -13.46, 16.12], [-2.43, -9.31, 16.15], [-7.36, -15.77, 17.83], [-2.56, -11.52, 17.91], [-7.26, -9.93, 17.88], [-7.26, -13.37, 18.51], [-4.01, -13.64, 33.18], [-0.76, -0.29, 33.18], [-8.88, -15.31, 30.36], [-5.63, -15.31, 31.05], [-4.01, -13.65, 28.04], [-0.76, -0.3, 28.04], [-8.88, -15.32, 25.57], [-5.63, -15.32, 25.57], [-3.99, -13.7, 23.13], [-0.76, -0.27, 23.13], [-8.88, -15.42, 20.61], [-5.64, -15.26, 19.98], [-4.01, -0.29, 33.18], [-4.01, -3.62, 33.18], [-2.39, -1.97, 30.36], [-5.63, -1.96, 31.05], [-4.01, -0.3, 28.04], [-4.01, -3.64, 28.04], [-2.39, -1.97, 25.57], [-5.63, -1.97, 25.57], [-4.0, -0.26, 23.13], [-4.04, -3.56, 23.07], [-2.38, -1.78, 20.71], [-5.63, -2.13, 20.46], [-4.01, -6.97, 33.18], [-4.01, -10.3, 33.18], [-2.39, -8.64, 30.36], [-5.63, -8.64, 31.05], [-4.01, -6.98, 28.04], [-4.01, -10.31, 28.04], [-2.39, -8.64, 25.57], [-5.63, -8.64, 25.57], [-4.04, -7.13, 23.1], [-3.98, -10.28, 23.13], [-2.43, -8.72, 20.47], [-5.7, -8.53, 19.9], [-0.76, -3.63, 33.18], [-7.25, -6.96, 33.18], [-5.64, -5.3, 30.36], [-2.39, -5.3, 31.05], [-0.76, -3.64, 28.04], [-7.26, -6.98, 28.04], [-5.63, -5.31, 25.57], [-2.39, -5.31, 25.57], [-0.75, -3.57, 23.09], [-7.27, -7.12, 23.09], [-5.66, -5.45, 20.83], [-2.41, -5.25, 20.9], [-7.26, -10.3, 33.18], [-7.25, -13.63, 33.18], [-5.64, -11.98, 30.36], [-2.39, -11.97, 31.05], [-7.26, -10.31, 28.04], [-7.26, -13.65, 28.04], [-5.63, -11.98, 25.57], [-2.39, -11.98, 25.57], [-7.28, -10.28, 23.11], [-7.25, -13.7, 23.13], [-5.6, -11.94, 20.81], [-8.85, -12.13, 20.62]], "largest_force_eV_per_A": 0.044}, "run_times": ["structure search with the learned potential PET-MAD and D3 (156 atoms): 189 s on 16 vCPUs (Intel Xeon).", "r²SCAN+rVV10 relaxation of a slab in our DFT code, 5 runs (60 to 156 atoms): 109 to 1,717 s each on 16 vCPUs (AMD EPYC, Intel Xeon).", "r²SCAN+rVV10 single point of a slab in our DFT code, 2 runs (156 atoms): 203 to 256 s each on 60 vCPUs (AMD EPYC, Intel Xeon).", "r²SCAN+rVV10 single point of a slab in our DFT code, 3 runs (60 to 96 atoms): 51 to 220 s each on 16 vCPUs (Intel Xeon)."]}